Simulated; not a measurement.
{"molecule": "BBr3(thf)", "what": "The cross section and rate for the ionisation of tribromo(tetrahydrofuran)boron by electrons, with its polarisability, in the gas", "formula": "C4H8BBr3O", "ligands": {"thf": "tetrahydrofuran"}, "about": "Each species is calculated as one molecule in vacuum, in its lowest form found. Molecules are chosen to fill series, and some have never been made.", "series": ["The ions of MBr3(thf), in the gas", "The ions of B(thf)X3, in the gas", "The ions of BBr3L (L neutral), in the gas"], "method": {"structure": "The lowest form found of the neutral, a singlet, from starts that the learned potential OrbMol-v2 proposed. It was relaxed in ωB97X-D3(BJ), in PySCF.", "cross_section": "The binary-encounter-Bethe (BEB) model of Kim and Rudd (Phys. Rev. A 50, 3954), a formula with no fitted constant, on the binding and kinetic energies of Hartree–Fock orbitals from PySCF 2.15.1. Those are in def2-TZVP. The level with the largest share (94%) of the orbital that ωB97X-D3(BJ)'s ion lacks is moved to ωB97M-V's vertical ionisation energy, as is any that lies above that, and the others keep Hartree–Fock's energies, which are often too deep. The rates depend strongly on those levels, so they're rougher than the peak. It's the total over all the ions that a collision gives, but leaves out excitation followed by autoionisation. Orbitals of like energies are listed together. Atoms beyond Ne have that basis uncontracted, and SBKJC core potentials, after Huo and Kim (Chem. Phys. Lett. 319, 576). Ionisation from those cores is left out.", "on_G₀W₀'s_levels": "The same sum, on ωB97X-D3(BJ)'s orbitals in that basis, with their binding energies from PySCF's G₀W₀ (density-fitted, by analytic continuation), and with no level moved. Each estimates a band of the photoelectron spectrum, without spin–orbit coupling, though beyond about 20 eV a real band often breaks up into satellites. Levels that DFT puts deeper than 40 eV only keep DFT's energies, and are marked so. A level's make-up is Löwdin's, in the free atoms' orbitals.", "dipole_and_polarisability": "ωB97M-V without its VV10 term, in PySCF, with all electrons in x2c-TZVPPall and diffuse functions. The polarisability is the electronic part alone, from the dipole in small static fields."}, "checks_against_measurements": ["On 13 measured peak cross sections of main-group molecules (etchants, CO2 and halides of Si, Ga, Ge and Sn), BEB on Hartree–Fock's levels is off by a mean of 1.54 Å² (20.6%), and it misses the limits that were set beforehand (20% in values, 50% in their differences, and 85% of those with the right sign). Its mean signed error is -9.8%, and its largest is 3.71 Å². Its differences between related molecules are 38% off, and 10 of the 11 that are clearly not zero have the right sign. On those 13, BEB on G₀W₀'s levels is off by 22.7%, and misses the limits too. On 7 more (alcohols, oxides of nitrogen and C2H2), which are too few to judge, the two are off by 12.5% and 20.6%, or 16.1% and 19.5% with a rough value for SiMe4.", "The rates, and the cross sections away from the peak, aren't checked.", "On 240 measured photoelectron bands up to 20 eV, of 50 small closed-shell molecules with no metal (matched in order), G₀W₀ is off by a mean of 0.24 eV (1.6%) and at most 1.0 eV, which passes the limit of 3% that was set beforehand. On 58 measured first bands of closed shells, many with heavy atoms, G₀W₀ is off by a mean of 0.15 eV (1.3%) and at most 0.5 eV, which passes the limit of 3% that was set beforehand. Radicals' aren't checked.", "On 16 measured polarisabilities (of hydrides, halides, three metallocenes and OsO4), ωB97M-V is off by a mean of 0.31 Å³ (3.6%), which passes the limit of 6% that was set beforehand, as do its trends. It had no case like this one, so this counts as unchecked."], "vertical_ionisation_energy_eV": {"ωB97M-V": 9.35, "PBE0-D3(BJ)": 8.96, "r²SCAN-D4": 8.78, "B2GP-PLYP-D3(BJ)": 9.27, "CCSD(T)": 9.42}, "Hartree–Fock_orbitals_[binding_eV,kinetic_eV,electrons]": [[10.0, 19.8, 2, "moved to the ionisation energy"], [10.3, 19.7, 4], [11.1, 19.1, 4], [11.4, 20.6, 2], [13.0, 28.4, 2], [13.3, 21.8, 2], [14.3, 31.5, 2], [14.3, 35.9, 2], [14.7, 35.0, 2], [15.1, 33.9, 2], [15.6, 30.6, 2], [16.9, 35.7, 2], [17.3, 35.6, 2], [17.7, 27.7, 2], [18.4, 41.8, 2], [20.5, 35.2, 2], [21.5, 38.4, 2], [23.5, 37.6, 2], [24.2, 42.0, 2], [27.2, 15.4, 2], [27.3, 13.8, 2], [28.6, 15.9, 2], [28.8, 38.5, 2], [30.7, 38.6, 2], [40.3, 67.4, 2], [210.6, 297.1, 2], [307.6, 436.0, 8], [562.6, 794.4, 2]], "BEB_cross_section_Å²": {"10 eV": 0.13, "12 eV": 1.4, "15 eV": 4.38, "20 eV": 9.8, "30 eV": 17.3, "50 eV": 23.3, "70 eV": 24.3, "100 eV": 23.3, "200 eV": 18.1, "500 eV": 10.4, "1000 eV": 6.29}, "its_peak": {"eV": 70, "Å²": 24.3}, "BEB_rate_coefficient_for_Maxwellian_electrons_m³_per_s": {"kT = 2 eV": {"value": 7.3e-16, "with_the_methods'_highest_and_lowest_ionisation_energies": [7.2e-16, 8.4e-16]}, "kT = 3 eV": {"value": 5.8e-15, "with_the_methods'_highest_and_lowest_ionisation_energies": [5.7e-15, 6.2e-15]}, "kT = 5 eV": {"value": 3.6e-14, "with_the_methods'_highest_and_lowest_ionisation_energies": [3.6e-14, 3.8e-14]}, "kT = 10 eV": {"value": 1.8e-13, "with_the_methods'_highest_and_lowest_ionisation_energies": [1.8e-13, 1.8e-13]}}, "on_G₀W₀'s_levels": {"G₀W₀_levels_[binding_eV,kinetic_eV,electrons,make-up]": [[9.4, 20.0, 2, "100% Br 4p"], [9.8, 19.9, 4, "98% Br 4p"], [10.4, 19.7, 4, "97% Br 4p"], [10.7, 21.8, 2, "88% Br 4p"], [11.9, 39.9, 2, "41% Br 4p, 32% O 2p"], [12.5, 23.7, 2, "59% Br 4p"], [13.1, 30.8, 2, "32% Br 4p, 22% C 2p"], [13.5, 29.4, 2, "48% C 2p, 41% H 1s"], [13.8, 35.6, 2, "80% C 2p"], [14.1, 34.0, 2, "67% C 2p, 20% H 1s"], [14.4, 32.7, 2, "37% Br 4p"], [15.6, 35.9, 2, "43% C 2p, 20% H 1s"], [16.0, 34.2, 2, "45% C 2p"], [16.4, 28.5, 2, "62% C 2p, 29% H 1s"], [16.8, 42.2, 2, "36% C 2p, 32% O 2p"], [18.6, 32.2, 2, "52% C 2p, 23% O 2p"], [19.4, 37.9, 2, "31% O 2p, 29% C 2p"], [21.1, 39.0, 2, "31% C 2p, 27% C 2s"], [21.5, 43.5, 2, "32% C 2s, 22% H 1s"], [23.1, 14.1, 2, "82% Br 4s"], [23.2, 17.1, 2, "75% Br 4s"], [24.3, 17.3, 2, "69% Br 4s"], [25.2, 38.4, 2, "46% C 2s"], [26.6, 39.0, 2, "50% C 2s"], [34.2, 67.3, 2, "60% O 2s"], [189.8, 296.7, 2, "100% B 1s", "DFT's"], [281.5, 435.5, 8, "99% C 1s", "DFT's"], [526.1, 793.8, 2, "100% O 1s", "DFT's"]], "BEB_cross_section_Å²": {"10 eV": 0.179, "12 eV": 1.98, "15 eV": 5.62, "20 eV": 11.8, "30 eV": 20.2, "50 eV": 26.5, "70 eV": 27.3, "100 eV": 26.0, "200 eV": 20.0, "500 eV": 11.5, "1000 eV": 6.89}, "its_peak": {"eV": 67, "Å²": 27.4}, "BEB_rate_coefficient_for_Maxwellian_electrons_m³_per_s": {"kT = 2 eV": 9.7e-16, "kT = 3 eV": 7.3e-15, "kT = 5 eV": 4.4e-14, "kT = 10 eV": 2.1e-13}, "agreement": "Its first level, at 9.44 eV, is within 1% of ωB97M-V's vertical ionisation energy without its spin–orbit shift. Its peak is 13% above that on Hartree–Fock's levels, and its rate at kT = 3 eV is 27% above theirs."}, "in_ωB97M-V": {"dipole_moment_D": 7.31, "mean_polarisability_Å³": 19.0}, "atoms_in_ωB97X-D3(BJ)_Å": "B 0.000 0.000 0.000; Br -1.965 -0.124 -0.363; Br 0.559 -1.202 1.468; Br 1.086 -0.260 -1.635; C -0.306 3.373 1.719; C -0.776 3.577 0.277; C 0.038 2.556 -0.497; O 0.264 1.462 0.477; C -0.196 1.864 1.822; H 0.676 3.845 1.883; H -1.008 3.772 2.464; H -1.848 3.347 0.186; H -0.603 4.596 -0.097; H -0.476 2.124 -1.362; H 1.037 2.907 -0.786; H -1.164 1.372 1.991; H 0.548 1.490 2.531", "run_times": ["ωB97X-D3(BJ) relaxations of a neutral species, with its vibrations, and its single points in four functionals and with spin–orbit coupling, and its ions at that structure, its Hartree–Fock orbitals and its dipole in small fields, in PySCF (17 atoms): 1,662 s on 8 vCPUs (AMD EPYC).", "ωB97X-D3(BJ) single points of a neutral and its cation, with the neutral's Hartree–Fock orbitals and G0W0 levels, in PySCF (17 atoms): 423 s on 8 vCPUs (AMD EPYC)."]}